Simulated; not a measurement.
{"formula": "La2BiH3", "space_group": "C2/m", "property": "electric field gradients and quadrupole couplings", "method": {"name": "r²SCAN", "program": "dft", "known_error": "In our tests on 74 crystals, 83 quadrupole couplings of various elements lay typically 10% from the measured ones, and within 25% four times in five, though small ones can be far off."}, "notes": ["The gradients are for atoms at rest. Vzz is the tensor's principal value of largest size. A coupling is the size of eQVzz/h, for the isotope's tabulated quadrupole moment Q (Stone, IAEA, INDC(NDS)-0833, 2021, and for Bi arXiv:2503.19488). A site's number counts its element's sites in the structure's order. The gradients are calculated with harder PAW data than usual, which can change the gradients at elements other than Bi by about a tenth.", "Spin–orbit coupling is left out, which can move the gradients at and beside Bi. In our tests it moved some heavy elements' by next to nothing, and Bi's in Bi₂Se₃ by over half.", "Our tests had no ²H.", "The remaining notes are on the crystal's structure and ground state.", "The ground state's two gaps alone don't show whether spin–orbit coupling has inverted the bands.", "Without spin–orbit coupling, the gap in r²SCAN of a compound of Pb, Bi or Po can be far wider than the real one, as it is in PbTe and Bi₂Te₃.", "With spin–orbit coupling a gap in r²SCAN is usually too narrow, unless the bands are inverted, so it needn't be nearer the real one than the gap without."], "caution": "Some of these results are doubtful; see the notes after them.", "values": {"sites": {"La1": {"Vzz_1e21_V_per_m2": -4.7, "asymmetry": 0.92, "isotope": "139La", "quadrupole_coupling_size_MHz": 23.4, "highest_NQR_line_MHz": 4.56}, "La2": {"Vzz_1e21_V_per_m2": -4.73, "asymmetry": 0.21, "isotope": "139La", "quadrupole_coupling_size_MHz": 23.6, "highest_NQR_line_MHz": 5.03}, "Bi": {"Vzz_1e21_V_per_m2": 13.0, "asymmetry": 0.18, "Vzz_axis": "at 82° to its shortest bond (to La)", "isotope": "209Bi", "quadrupole_coupling_size_MHz": 132, "highest_NQR_line_MHz": 22.0}, "H1": {"Vzz_1e21_V_per_m2": 0.109, "asymmetry": 0.65, "isotope": "2H", "quadrupole_coupling_size_MHz": 0.0075, "highest_NQR_line_MHz": 0.0068}, "H2": {"Vzz_1e21_V_per_m2": 0.113, "asymmetry": 0.15, "isotope": "2H", "quadrupole_coupling_size_MHz": 0.0078, "highest_NQR_line_MHz": 0.0062}, "H3": {"Vzz_1e21_V_per_m2": -0.42, "asymmetry": 0.23, "isotope": "2H", "quadrupole_coupling_size_MHz": 0.029, "highest_NQR_line_MHz": 0.023}}}, "structure": {"cell": {"a": 16.049, "b": 4.196, "c": 7.603, "beta": 114.85}, "sites": [["La", "4i", 0.0275, 0, 0.2656], ["La", "4i", 0.298, 0, 0.3173], ["Bi", "4i", 0.3666, 0, 0.9511], ["H", "4i", 0.0946, 0, 0.6198], ["H", "4i", 0.1921, 0, 0.4752], ["H", "4i", 0.4382, 0, 0.5873]], "relaxed_in": "r²SCAN", "starting_structure": "a calculated one from the Alexandria database"}, "ground_state": {"method": "r²SCAN", "program": "dft", "energy_above_hull_meV_per_atom": 11, "magnetic_order": "none"}, "notes_on_the_results": {"notes": ["By Löwdin's projections, Bi's p orbital along the axis of Vzz holds 1.25 electrons, and the two across it 1.28 each on average. These counts move charge from anions to cations, so they compare only between sites with like neighbours, and to about 0.03 electron. In our tests an imbalance of under 0.2 electron followed the gradient poorly.", "Where the asymmetry is near 1, Vzz's sign and axis say little."]}, "run_times": {"this_property": ["r²SCAN single point with electric field gradients (12 atoms, 200 k-points, 800 eV cutoff): 95 s on 4 vCPUs (Intel Xeon).", "r²SCAN single point (12 atoms, 200 k-points): 50 s on 4 vCPUs (Intel Xeon).", "Together these used 9.7 vCPU-minutes."]}}